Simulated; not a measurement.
{"material": "amorphous SiO₂/largely crystalline HfO₂ with an oxide layer of 75% C and 25% Ag", "family": "dipole layers between amorphous silica and largely crystalline hafnia", "design": {"dopant": "C", "codopant": "Ag", "share": 25}, "added_cations_1e14_per_cm2": {"Ag": 1.81, "C": 5.44}, "method": "Learned potentials made this structure. NEP89 quenched the two films, and PET-MAD relaxed them, and then, with every mass set to 25 u, melted the middle of the stack at 5000 K, held it at 3200 K for 4.5 ps, cooled it to 1400 K in 9 ps and then to 100 K, and relaxed it. r²SCAN at 500 eV (PAW, Γ point, dipole correction) then relaxed it for up to 12 steps, towards 0.12 eV/Å. Atoms tagged 0 stayed where the potentials put them, and those tagged 2 moved as one body. The undoped stacks' and crystalline oxides' values were calculated beforehand in the DFT code, with the same PAW files. A threshold shift is the vacuum step of a blank, which is the same stack with a layer of HfO₂, less this stack's. In trials with C alone, no chain of bonds joined the silica to the hafnia in 12 of 16 cells. The shift of such a cell is that of two separate faces with the oxide between them, and not of a bonded gate stack. About half of the carbon was free CO₂.", "check_against_measurements": "This method missed its check: for six elements, differences between mean shifts were 0.32 V off, where 0.25 was allowed and predicting no change gives 0.44. That supports a large change's direction, and not its size. The other quantities are unchecked. No measured shift was compared for Ag. No measured shift was compared for C.", "limits": "There is no silicon channel, gate metal or fixed charge, and the layer was put at the interface by hand. The potentials have no explicit long-range electrostatics. PET-MAD's energies favour large dipoles more than r²SCAN's do, so it probably exaggerates differences between layers. The slab's free faces can set its gap. The melt's height is fixed by an assumed volume for each oxide, which the added thickness mostly repeats.", "note": "This is one small glass. Its step scatters from glass to glass by 0.6 to 1.2 V, depending on the layer, so only the mean of many is a prediction. A state's shares are as the DFT code divides it among the atoms, and another division would give other shares.", "zero_of_the_shifts": "The blank only adds HfO₂ to HfO₂, which should shift nothing, yet its vacuum step lies 0.26 ± 0.05 V from that of the stack with no layer, for an unknown cause. So the zero of these shifts is unsure by about that much, and those from the blank were mostly more negative than the measured ones.", "threshold_shift_of_all_cells_V": {"mean": -0.97, "standard_error": 0.121, "cells": 117, "mean_from_the_stack_with_no_layer": -0.696}, "r2SCAN": {"vacuum_step_hafnia_less_silica_eV": -0.324, "slab_gap_eV": 2.912, "highest_filled_state_shares": {"O": 0.43, "Si": 0.0, "Hf": 0.05, "C": 0.0, "Ag": 0.53}, "lowest_empty_state_shares": {"O": 0.42, "Si": 0.0, "Hf": 0.32, "C": 0.06, "Ag": 0.19}, "threshold_shift_V": -1.093, "largest_force_left_eV_per_angstrom": 0.105, "dopants": {"Ag": {"effective_coordination_number": 4.19, "oxygen_bond_angstrom": 2.355, "share_of_its_oxygens_on_Si": 0.2, "share_of_its_oxygens_on_Hf": 0.7}, "C": {"effective_coordination_number": 2.42, "oxygen_bond_angstrom": 1.219, "share_of_its_oxygens_on_Si": 0.07, "share_of_its_oxygens_on_Hf": 0.47}}, "Si_O_Si_bridges": 47, "oxygens_on_one_Si": 2, "O_O_bonds": 0}, "structure_from_the_learned_potentials": {"cell_angstrom": [10.5, 10.5, 30.0], "elements": "O O O O O O Si O O O O O Si Si O O Si O O Si O O Si Si O O O Si O Si Si O O O O O Si O O O Si O O Si Si Si O Si Si Si Si Si O O Si Si O O O O O Si O O Si O O O O O O O Hf O Hf Hf O Hf Hf Hf O Hf O O O O O O O Hf Hf O Hf Hf O O O O Hf O O O Hf O O O O Hf O O O O O Hf O O O Hf Hf Hf O Hf O O O Hf Hf O O O O O O O O O O Hf Hf O O O Hf O C C C O O Ag O O O O O O O O C O Ag C C O O", "tags": "110111010000111101000011111101010110011010100010111110011111100110000001211121212222122121212111212211212112111221112111122221221122122221211122111111111111111111111", "positions_angstrom": [[8.767, 8.375, 10.335], [2.43, 0.228, 12.626], [5.738, 10.232, 6.336], [4.39, 6.881, 13.152], [2.362, 6.412, 15.894], [4.264, 0.64, 10.797], [6.43, 6.566, 7.564], [2.369, 5.941, 11.76], [1.25, 0.537, 7.449], [0.655, 1.933, 5.329], [3.642, 8.702, 6.774], [6.142, 5.999, 9.086], [5.395, 3.055, 12.712], [5.107, 6.76, 10.046], [10.05, 1.359, 9.147], [4.729, 9.559, 12.908], [0.728, 7.141, 7.965], [2.3, 1.965, 9.414], [9.621, 7.134, 5.418], [8.644, 1.46, 8.303], [10.139, 5.967, 7.722], [3.02, 0.403, 5.656], [3.862, 5.612, 12.28], [9.007, 0.562, 12.704], [6.686, 8.052, 13.592], [10.413, 0.13, 12.002], [10.419, 6.118, 11.851], [9.985, 6.056, 13.4], [0.461, 9.756, 5.223], [5.363, 8.106, 12.689], [0.999, 1.764, 8.486], [4.664, 5.495, 10.902], [2.16, 6.698, 7.313], [0.995, 7.121, 9.6], [7.652, 2.36, 9.222], [4.944, 6.432, 6.85], [1.363, 0.512, 5.832], [5.939, 2.813, 11.188], [8.527, 9.912, 13.76], [7.773, 0.113, 8.077], [3.196, 0.595, 9.592], [8.379, 9.39, 5.907], [8.457, 3.454, 11.491], [7.14, 9.61, 6.964], [4.124, 10.233, 6.713], [3.674, 7.267, 7.485], [4.715, 1.656, 13.178], [10.28, 2.947, 6.313], [1.187, 6.906, 11.198], [8.091, 8.418, 14.301], [1.365, 9.962, 11.653], [7.453, 2.355, 10.808], [7.881, 6.4, 11.159], [0.056, 8.493, 7.37], [9.87, 8.713, 5.917], [4.035, 0.412, 12.402], [7.881, 0.927, 11.552], [1.304, 8.363, 11.916], [4.254, 4.196, 12.975], [9.139, 7.357, 13.696], [9.102, 1.991, 13.573], [9.252, 5.818, 6.366], [8.962, 2.128, 6.851], [5.606, 7.927, 11.07], [8.377, 3.406, 13.104], [9.746, 4.379, 5.722], [3.961, 7.389, 9.08], [6.796, 8.162, 7.627], [7.65, 5.815, 6.772], [4.055, 0.388, 8.207], [0.745, 3.134, 7.629], [1.987, 10.084, 10.122], [5.171, 6.677, 23.246], [7.429, 2.747, 15.945], [3.48, 0.764, 20.214], [8.406, 7.035, 17.515], [5.17, 2.793, 24.72], [5.612, 5.92, 19.276], [3.42, 4.089, 24.35], [10.257, 9.365, 19.728], [1.671, 2.794, 24.722], [6.922, 9.34, 24.347], [10.421, 0.31, 22.961], [6.921, 2.84, 22.765], [3.379, 9.69, 15.65], [5.173, 8.045, 24.718], [5.17, 10.486, 24.772], [7.145, 5.424, 17.983], [3.419, 2.838, 22.765], [2.699, 5.55, 17.666], [3.421, 9.34, 24.347], [1.007, 4.261, 20.862], [6.918, 4.089, 24.35], [0.04, 2.605, 20.707], [4.82, 9.49, 20.548], [3.711, 6.92, 18.916], [3.421, 0.312, 22.958], [2.439, 3.585, 16.882], [8.669, 6.676, 23.248], [10.424, 8.09, 22.761], [8.811, 6.581, 21.129], [8.639, 1.87, 21.125], [10.421, 9.337, 24.349], [1.06, 5.633, 18.576], [3.422, 5.562, 22.961], [8.492, 9.539, 20.52], [5.272, 1.524, 21.095], [1.67, 6.676, 23.245], [1.634, 6.899, 21.087], [6.042, 4.467, 20.518], [8.026, 8.14, 15.907], [8.671, 8.044, 24.719], [8.67, 10.486, 24.777], [6.694, 8.628, 20.727], [3.418, 2.713, 19.546], [1.653, 1.447, 21.141], [10.422, 2.837, 22.768], [8.386, 3.841, 17.795], [0.005, 5.875, 20.303], [4.608, 2.575, 18.001], [4.158, 0.676, 18.377], [5.172, 1.426, 23.247], [3.422, 8.089, 22.763], [1.67, 5.235, 24.773], [5.17, 5.236, 24.774], [6.813, 2.685, 20.648], [1.671, 1.426, 23.249], [8.672, 2.795, 24.722], [9.407, 1.893, 17.41], [0.695, 7.883, 15.615], [8.667, 5.235, 24.776], [6.919, 5.562, 22.96], [9.86, 7.661, 18.813], [6.924, 8.09, 22.762], [1.67, 8.044, 24.716], [6.923, 0.314, 22.96], [1.672, 10.485, 24.775], [3.291, 8.02, 20.574], [10.42, 4.09, 24.352], [9.292, 5.323, 16.827], [5.235, 7.001, 21.073], [6.653, 2.63, 18.55], [8.673, 1.427, 23.251], [10.418, 5.562, 22.962], [2.949, 2.972, 15.807], [7.078, 1.632, 15.894], [8.325, 7.384, 10.746], [6.7, 0.552, 15.869], [9.534, 10.184, 17.858], [0.21, 3.49, 15.423], [4.166, 2.53, 15.975], [6.87, 7.662, 18.973], [2.278, 2.807, 14.791], [4.557, 4.7, 18.019], [0.03, 1.06, 19.172], [2.001, 9.491, 20.026], [9.205, 4.65, 13.738], [9.271, 3.969, 19.522], [9.801, 0.906, 18.09], [1.568, 0.388, 16.46], [3.333, 4.393, 20.917], [1.264, 6.856, 15.337], [2.472, 10.281, 16.053], [0.826, 5.985, 14.377], [6.788, 3.412, 13.526]]}, "structure_after_r2SCAN": {"cell_angstrom": [10.5, 10.5, 30.0], "elements": "O O O O O O Si O O O O O Si Si O O Si O O Si O O Si Si O O O Si O Si Si O O O O O Si O O O Si O O Si Si Si O Si Si Si Si Si O O Si Si O O O O O Si O O Si O O O O O O O Hf O Hf Hf O Hf Hf Hf O Hf O O O O O O O Hf Hf O Hf Hf O O O O Hf O O O Hf O O O O Hf O O O O O Hf O O O Hf Hf Hf O Hf O O O Hf Hf O O O O O O O O O O Hf Hf O O O Hf O C C C O O Ag O O O O O O O O C O Ag C C O O", "tags": "110111010000111101000011111101010110011010100010111110011111100110000001211121212222122121212111212211212112111221112111122221221122122221211122111111111111111111111", "positions_angstrom": [[8.537, 7.972, 10.366], [2.336, 0.279, 12.57], [5.738, 10.232, 6.336], [4.322, 6.778, 13.129], [2.233, 6.706, 15.83], [4.233, 0.579, 10.79], [6.43, 6.566, 7.564], [2.268, 5.9, 11.748], [1.25, 0.537, 7.449], [0.655, 1.933, 5.329], [3.642, 8.702, 6.774], [6.142, 5.999, 9.086], [5.34, 2.996, 12.664], [5.073, 6.72, 10.046], [10.047, 1.366, 9.142], [4.519, 9.462, 12.886], [0.728, 7.141, 7.965], [2.3, 1.954, 9.412], [9.621, 7.134, 5.418], [8.644, 1.46, 8.303], [10.139, 5.967, 7.722], [3.02, 0.403, 5.656], [3.767, 5.537, 12.233], [8.934, 0.556, 12.609], [6.536, 8.089, 13.644], [10.333, 0.101, 11.902], [10.306, 6.185, 11.831], [9.862, 6.085, 13.382], [0.461, 9.756, 5.223], [5.247, 8.05, 12.706], [0.999, 1.764, 8.486], [4.55, 5.447, 10.836], [2.16, 6.698, 7.313], [0.968, 7.133, 9.594], [7.628, 2.382, 9.167], [4.944, 6.432, 6.85], [1.363, 0.512, 5.832], [5.872, 2.781, 11.131], [8.431, 9.899, 13.623], [7.773, 0.113, 8.077], [3.176, 0.57, 9.582], [8.379, 9.39, 5.907], [8.398, 3.442, 11.437], [7.14, 9.61, 6.964], [4.124, 10.233, 6.713], [3.674, 7.267, 7.485], [4.686, 1.589, 13.153], [10.28, 2.947, 6.313], [1.118, 6.909, 11.195], [7.972, 8.476, 14.275], [1.301, 9.964, 11.607], [7.395, 2.353, 10.75], [7.638, 6.111, 11.423], [0.056, 8.493, 7.37], [9.87, 8.713, 5.917], [3.952, 0.371, 12.388], [7.825, 0.909, 11.439], [1.284, 8.367, 11.899], [4.173, 4.115, 12.899], [8.938, 7.319, 13.712], [9.031, 1.962, 13.485], [9.252, 5.818, 6.366], [8.962, 2.128, 6.851], [5.559, 7.858, 11.1], [8.344, 3.391, 13.052], [9.746, 4.379, 5.722], [3.961, 7.389, 9.08], [6.796, 8.162, 7.627], [7.65, 5.815, 6.772], [4.055, 0.388, 8.207], [0.745, 3.134, 7.629], [1.95, 10.068, 10.081], [5.1, 7.147, 23.24], [7.387, 3.225, 15.924], [3.428, 1.231, 20.208], [8.352, 7.436, 17.57], [5.099, 3.263, 24.714], [5.561, 6.38, 19.274], [3.349, 4.559, 24.344], [10.215, 9.75, 19.805], [1.6, 3.264, 24.716], [6.851, 9.81, 24.341], [10.35, 0.781, 22.955], [6.849, 3.31, 22.759], [3.335, 9.824, 15.783], [5.102, 8.516, 24.711], [5.099, 10.956, 24.766], [7.12, 5.861, 18.041], [3.348, 3.309, 22.759], [2.684, 6.019, 17.664], [3.35, 9.81, 24.341], [0.944, 4.695, 20.87], [6.847, 4.56, 24.344], [-0.026, 3.04, 20.705], [4.761, 9.954, 20.544], [3.643, 7.395, 18.891], [3.35, 0.782, 22.952], [2.499, 3.922, 17.043], [8.598, 7.146, 23.242], [10.353, 8.56, 22.755], [8.746, 7.007, 21.118], [8.555, 2.338, 21.118], [10.35, 9.807, 24.342], [1.045, 6.024, 18.556], [3.351, 6.032, 22.954], [8.444, 9.963, 20.564], [5.214, 1.979, 21.1], [1.599, 7.146, 23.239], [1.554, 7.371, 21.066], [5.98, 4.943, 20.523], [7.94, 8.388, 15.888], [8.6, 8.515, 24.712], [8.599, 10.956, 24.77], [6.628, 9.09, 20.726], [3.392, 3.178, 19.558], [1.589, 1.9, 21.131], [10.35, 3.307, 22.762], [8.277, 4.22, 17.837], [-0.055, 6.298, 20.297], [4.497, 3.03, 17.958], [4.1, 1.132, 18.362], [5.101, 1.896, 23.241], [3.351, 8.559, 22.757], [1.599, 5.705, 24.767], [5.099, 5.706, 24.768], [6.733, 3.153, 20.654], [1.6, 1.896, 23.243], [8.601, 3.265, 24.716], [9.206, 2.216, 17.49], [0.549, 8.134, 15.445], [8.596, 5.706, 24.77], [6.848, 6.032, 22.954], [9.842, 8.049, 18.847], [6.853, 8.56, 22.756], [1.599, 8.514, 24.71], [6.852, 0.784, 22.953], [1.6, 10.955, 24.769], [3.231, 8.48, 20.574], [10.349, 4.56, 24.345], [9.214, 5.696, 16.835], [5.167, 7.471, 21.063], [6.554, 3.097, 18.55], [8.602, 1.897, 23.244], [10.347, 6.032, 22.956], [2.814, 3.319, 15.878], [7.109, 2.085, 15.823], [8.1, 7.036, 10.895], [6.798, 0.988, 15.721], [9.435, 10.512, 17.921], [0.202, 4.27, 16.006], [4.016, 2.844, 15.881], [6.816, 8.124, 18.968], [1.969, 3.226, 14.987], [4.547, 5.177, 17.982], [-0.085, 1.427, 19.211], [1.957, 9.956, 20.037], [9.151, 4.646, 13.685], [9.228, 4.405, 19.513], [9.656, 1.244, 18.153], [1.62, 0.582, 16.713], [3.283, 4.877, 20.912], [1.135, 7.102, 15.238], [2.484, 10.454, 16.252], [0.722, 6.158, 14.329], [6.737, 3.367, 13.459]]}, "run_times": ["melt and quench of 2 cells with the learned potential PET-MAD, 64 runs (165 atoms): 2,186 to 5,695 s each on 4 vCPUs (AMD EPYC, Intel Xeon).", "r²SCAN relaxation, 126 runs (165 atoms): 220 to 1,682 s each on 16 vCPUs (AMD EPYC, Intel Xeon).", "HSE06 single point, 4 runs (165 atoms): 579 to 944 s each on 16 vCPUs (AMD EPYC, Intel Xeon)."]}